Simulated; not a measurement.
{"formula": "Li2Ni12P7", "space_group": "P-6", "property": "plasma frequency and Fermi velocity", "method": {"name": "r²SCAN", "program": "The DFT code and BoltzTraP2 26.3.1", "known_error": "In our tests on 28 metals, its plasma frequencies missed the measured ones by 13% in the median and were mostly too high, most of all in the magnets Fe and FeSn, at 1.7 and 2.6 times the measured."}, "notes": ["BoltzTraP2 interpolated the bands from 120 irreducible k-points. The sums over the Fermi surface are at 300 K, without spin–orbit coupling. The plasma frequency is Drude's, unscreened. All electrons are taken to have one mean free path λ, which isn't calculated. Correlations that make electrons heavier are left out."], "values": {"plasma_frequency_eV": 2.71, "rms_fermi_velocity_1e5_m_per_s": 2.52, "resistivity_times_mean_free_path_1e-16_ohm_m2": 19.1, "lowest_plasma_frequency_eV": 2.26, "highest_plasma_frequency_eV": 3.44, "resistivity_times_mean_free_path_along_best_axis_1e-16_ohm_m2": 12.3, "resistivity_times_mean_free_path_along_worst_axis_1e-16_ohm_m2": 26.6}, "structure": {"cell": {"a": 8.932, "c": 3.517}, "sites": [["Li", "1a", 0, 0, 0], ["Li", "1d", "1/3", "2/3", 0.5], ["Ni", "3j", 0.1011, 0.3937, 0], ["Ni", "3j", 0.3895, 0.2151, 0], ["Ni", "3k", 0.0503, 0.7677, 0.5], ["Ni", "3k", 0.5401, 0.1138, 0.5], ["P", "1e", "2/3", "1/3", 0], ["P", "3j", 0.0847, 0.6281, 0], ["P", "3k", 0.2537, 0.0403, 0.5]], "relaxed_in": "r²SCAN", "starting_structure": "a measured one from the Crystallography Open Database"}, "ground_state": {"method": "r²SCAN", "program": "dft", "energy_above_hull_meV_per_atom": 0, "magnetic_order": "none"}, "notes_on_the_results": {"notes": ["The plasma frequency is 2.26 eV in the ab plane and 3.44 along c, with a root mean square of 2.71. On their own k-mesh, these sums have 0.51 states per eV and atom at the Fermi level.", "The resistivity times λ is 26.6 × 10⁻¹⁶ Ω m² in the ab plane and 12.3 along c, with a harmonic mean of 19.1."]}, "run_times": {"this_property": ["r²SCAN single point with band energies, 3 runs (21 atoms, 275 k-points): from 19 s (bands at 42 k-points) to 75 s (bands at 320 k-points) on 16 vCPUs (AMD EPYC), summing to 2.0 min.", "BoltzTraP2, band interpolation and Boltzmann transport, 2 runs (21 atoms, 10 bands): 3 s (42 irreducible k-points) and 4 s (120 irreducible k-points) on 4 vCPUs (Intel Xeon).", "Together these used 32 vCPU-minutes."]}}